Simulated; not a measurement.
{"series": "Co(CH3N(CH2)CH2CH2N(CH3)CH3)Cl2* → CoCl2* + CH3N(CH2)CH2CH2N(CH3)CH3*, on the clean faces of conductors", "what_changes": "the face", "about": "These values are gathered from the members' own records, and the series may have further members that aren't given here. A pair of members is compared in the methods that have both. The methods disagree on it if two put it in opposite orders, each by more than any stated margin, and it's otherwise too close to tell if one is within that margin. Signs are counted likewise. A percentage is null where the mean size is within the margin. Agreement between methods doesn't show that they're right.", "quantities": [{"quantity": "the reaction's energy, in eV", "methods_and_checks": ["Plane-wave PAW DFT. rev-vdW-DF2 made the structures and vibrations, from starts that learned potentials proposed, and r²SCAN+rVV10, optB88-vdW and RPBE are single points on those structures. optB88-vdW is close kin to rev-vdW-DF2, so their agreement shows little, and RPBE has no dispersion, so it binds large fragments too weakly. A star marks what is adsorbed. Each fragment is alone in its cell on a clean face, where a film that grows is crowded and rough. Energies are electronic, with no zero-point energy unless they say so. Against 9 binding energies of H, O and small molecules on Ru, Rh and Ir, derived from measurements, the mean absolute error was 0.33 eV (29% of the mean size) in rev-vdW-DF2, 0.49 (43%) in r²SCAN+rVV10, 0.33 (29%) in optB88-vdW and 0.29 (25%) in RPBE. In rev-vdW-DF2, all of them were too strong. RPBE's error is mostly that of NH₃ and two alkanes, which it binds too weakly or not at all. In rev-vdW-DF2, 7 differences between them of over 0.2 eV (0.61 on average) were 25% off, and 100% had the right sign. So rev-vdW-DF2 missed our pass mark (0.2 eV and 25%, with differences under 50% off and 85% right in sign). Trends between faces are barely tested. No measured case had a halogen, a precursor or a large ligand, or was on Mo or a compound. In all 26 whole reactions that were checked against tabulated enthalpies (of metal halides, carbonyls and RuO₄), all four methods put the way from the gaseous precursor to the film too far uphill, by a mean 1.6 to 1.9 eV a molecule (47% to 57% of the mean size). Their spread doesn't show this error, and how it's shared among the steps is unknown."], "members": [{"member": "CoAl(110)", "note": "Co(CH3N(CH2)CH2CH2N(CH3)CH3)Cl2* has a moment, but r²SCAN+rVV10 would make the whole slab a magnet. So that method ran without spin, and its energy includes rev-vdW-DF2's change with spin, of -0.51 eV. CoCl2* has a moment, but r²SCAN+rVV10 would make the whole slab a magnet. So that method ran without spin, and its energy includes rev-vdW-DF2's change with spin, of -0.02 eV.", "rev-vdW-DF2": -0.09, "RPBE": 0.11}, {"member": "CoSi(100)", "rev-vdW-DF2": -0.36, "r²SCAN+rVV10": -0.35, "optB88-vdW": -0.36, "RPBE": -0.62}, {"member": "CoSi₂(110)", "rev-vdW-DF2": 0.0, "r²SCAN+rVV10": 0.08, "RPBE": -0.18}, {"member": "CoSi₂(111)", "rev-vdW-DF2": -0.49, "r²SCAN+rVV10": -0.56, "optB88-vdW": -0.37, "RPBE": -0.54}]}, {"quantity": "the barrier, as the rise from the reactants to the highest of them, the top and the products, in eV", "methods_and_checks": ["Plane-wave PAW DFT. rev-vdW-DF2 made the structures and vibrations, from starts that learned potentials proposed, and r²SCAN+rVV10, optB88-vdW and RPBE are single points on those structures. optB88-vdW is close kin to rev-vdW-DF2, so their agreement shows little, and RPBE has no dispersion, so it binds large fragments too weakly. A star marks what is adsorbed. Each fragment is alone in its cell on a clean face, where a film that grows is crowded and rough. Energies are electronic, with no zero-point energy unless they say so. Against 15 barriers of small molecules on Ru, Rh, Ir and NiAl, derived from measurements (three are those of functionals that match molecular beams, one of them RPBE), the mean absolute error was 0.41 eV (46% of the mean size) in rev-vdW-DF2, 0.50 (55%) in r²SCAN+rVV10, 0.35 (39%) in optB88-vdW and 0.16 (18%) in RPBE. On average rev-vdW-DF2 put the 7 from the gas 0.56 eV (77%) too low, the 5 splittings on the surface 0.29 eV (31%) too low and the 3 recombinations 0.28 eV (22%) too high. In rev-vdW-DF2, 29 differences between them of over 0.2 eV (0.87 on average) were 58% off, and 86% had the right sign. So rev-vdW-DF2 missed our pass mark (0.2 eV and 25%, with differences under 50% off and 85% right in sign). RPBE met it. Trends between faces are barely tested. No measured case had a halogen, a precursor or a large ligand, or was on Mo or a silicide. In all 26 whole reactions that were checked against tabulated enthalpies (of metal halides, carbonyls and RuO₄), all four methods put the way from the gaseous precursor to the film too far uphill, by a mean 1.6 to 1.9 eV a molecule (47% to 57% of the mean size). Their spread doesn't show this error, and how it's shared among the steps is unknown."], "members": [{"member": "CoAl(110)", "note": "Co(CH3N(CH2)CH2CH2N(CH3)CH3)Cl2* has a moment, but r²SCAN+rVV10 would make the whole slab a magnet. So that method ran without spin, and its energy includes rev-vdW-DF2's change with spin, of -0.51 eV. CoCl2* has a moment, but r²SCAN+rVV10 would make the whole slab a magnet. So that method ran without spin, and its energy includes rev-vdW-DF2's change with spin, of -0.02 eV. The top has a moment, but r²SCAN+rVV10 would make the whole slab a magnet. So that method ran without spin, and its energy includes rev-vdW-DF2's change with spin, of -0.45 eV. ", "rev-vdW-DF2": 0.77, "r²SCAN+rVV10": 1.01, "optB88-vdW": 0.78, "RPBE": 0.84}, {"member": "CoSi(100)", "note": "On the lowest proposed path DFT found no saddle, and its start relaxed straight to the products. The top has a moment, but r²SCAN+rVV10 would make the whole slab a magnet. So that method ran without spin, and its energy includes rev-vdW-DF2's change with spin, of -0.01 eV.", "rev-vdW-DF2": 0.06, "r²SCAN+rVV10": 0.11, "optB88-vdW": 0.0, "RPBE": 0.0}, {"member": "CoSi₂(110)", "rev-vdW-DF2": 0.43, "r²SCAN+rVV10": 0.56, "optB88-vdW": 0.37, "RPBE": 0.0}, {"member": "CoSi₂(111)", "note": "The saddle's mode hardly changes the reacting Co–N distance, so it's mainly another motion, such as a turn, a slide or an approach to the slab. On a rigid slab the saddle has no imaginary mode, so its lowest one is left out of the rates.", "rev-vdW-DF2": 0.18, "r²SCAN+rVV10": 0.0, "optB88-vdW": 0.23, "RPBE": 0.09}], "agreement": {"margin": 0.05, "all methods but RPBE": {"on_each_member's_sign": {"agree": 2, "disagree": 0, "too_close_to_tell": 2}, "on_each_pair's_order": {"agree": 5, "disagree": 1}}, "all methods": {"on_each_member's_sign": {"agree": 1, "disagree": 0, "too_close_to_tell": 3}, "on_each_pair's_order": {"agree": 3, "disagree": 2, "too_close_to_tell": 1}}, "r²SCAN+rVV10 against rev-vdW-DF2": {"on_each_member's_sign": {"agree": 3, "disagree": 0, "too_close_to_tell": 1}, "on_each_pair's_order": {"agree": 5, "disagree": 1}, "mean_difference": 0.06, "mean_absolute_difference_as_percent_of_the_mean_size": 41.7, "mean_absolute_difference_in_changes_between_members_as_percent_of_their_mean_size": 56.3}, "optB88-vdW against rev-vdW-DF2": {"on_each_member's_sign": {"agree": 3, "disagree": 0, "too_close_to_tell": 1}, "on_each_pair's_order": {"agree": 6, "disagree": 0}, "mean_difference": -0.015, "mean_absolute_difference_as_percent_of_the_mean_size": 12.5, "mean_absolute_difference_in_changes_between_members_as_percent_of_their_mean_size": 16.8}, "RPBE against rev-vdW-DF2": {"on_each_member's_sign": {"agree": 2, "disagree": 0, "too_close_to_tell": 2}, "on_each_pair's_order": {"agree": 4, "disagree": 1, "too_close_to_tell": 1}, "mean_difference": -0.128, "mean_absolute_difference_as_percent_of_the_mean_size": 45.1, "mean_absolute_difference_in_changes_between_members_as_percent_of_their_mean_size": 64.3}}}]}